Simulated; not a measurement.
{"subject": "A step of wet etching: the Si–N bond of Si(NH₂)₂F–NHSiH₃, attacked in water by F⁻, with 6 further water molecules", "context": "The cluster is a free molecule that stands for one site of silicon nitride, with no lattice to hold it. The etchant is met in ammonium fluoride and buffered HF. Clusters and etchants are crossed systematically, so this needn't be a workable etch, and one step's rate isn't a film's etch rate.", "cluster_smiles": "N[Si:1](N)(F)[NH:2][SiH3]", "etchant_smiles": "[F-:3]", "numbered_atoms": "1 is the centre, 2 leaves it, and 3 or an atom like it attacks. Protons on N, O, S and halogens are free to move, so the names are of the starting forms.", "total_charge": -1, "method": {"search": "A learned potential (OrbMol-v2), with a correction for the solvent that we fitted to DFT, searched at random for the complexes, intermediates and saddles, with protons passing directly or by way of the other molecules. It kept only paths on which the named etchant breaks the named bond, though a water may bind the centre too, and which leave the cluster's other bonds whole. So an attack by another of the molecules, on another bond or on a capping group may be faster. Most of that search ran on a quicker network that we taught to copy the potential, which then refined the lowest. All structures are closed shells, so no path by way of radicals, or of the solid's own electrons and holes, was searched.", "structures_and_vibrations": "B3LYP-D4 in PySCF, in a C-PCM continuum of water with SMD's radii (but at least 2 Å for metals), then converged the lowest candidates, followed each saddle downhill to both its ends by relaxations in short steps, and gave the vibrations, by differences of its forces. Its basis is def2-SVP on H to F, and def2-TZVP on heavier atoms without the main groups' f functions, with diffuse functions on N, chalcogens and halogens. Every structure, vibration and energy here is from DFT or beyond. ", "energies": "Final energies are single points by PySCF, in the def2-TZVPD basis with density fitting, in SMD's continuum of water at 25 °C, with SMD18's radii for Br and I and at least 2 Å for each metal. Elements past Kr have def2's scalar-relativistic core potentials, and there is no other relativity, no spin–orbit coupling and no counterpoise correction. The second continuum is C-PCM, with 1.2 times the van der Waals radii (1.32 Å for H, and at least 2.4 Å for metals) and no surface tensions. The values in a vacuum are on the same structures. There most ions with two or more negative charges don't bind their last electrons, which only the basis holds in. CCSD(T) is a composite estimate of its basis limit in a vacuum, with ωB97M-V's solvation energy added: Hartree–Fock in quadruple zeta, MP2's correlation extrapolated from triple and quadruple zeta (both by PySCF), and Psi4's DLPNO-CCSD(T) less its local MP2 in triple zeta, with its normal cut-offs, but for a tight one on pairs and looser ones on triples. The bases are jun-cc-pV(n+d)Z for H, B to F and Al to Cl, cc-pwCVnZ for the d block, and aug-cc-pwCVnZ less its highest diffuse shell for the heavier p block, with core potentials from Cu on. The d block's outer cores and the heavier p block's d shells are correlated, and other cores are frozen. On 14 small reactions of ours, the local approximation was 0.014 eV (0.6% of their mean size) from canonical CCSD(T) on average, and at most 0.04 eV (3%), and bound every complex a little too weakly.", "charges_and_bond_orders": "Charges, Wiberg's bond orders (both in intrinsic atomic orbitals) and frontier levels are ωB97M-V's in SMD. Atoms are numbered by their lines in that point's own structure, and angles are in degrees.", "free_energies": "A free energy adds to each method's energy the zero-point and thermal terms of a rigid rotor and harmonic oscillator, with Grimme's free-rotor entropy for soft modes, at 1 mol/L. Each state is the lowest arrangement that was found for it, with no symmetry number or entropy of conformers, so values are for one bond. Changes of conformer and of hydrogen bonds, the moves of protons away from an intermediate's centre or within the reactants' and products' complexes, and a metal's uptake of water are all taken to be fast.", "barriers_and_rates": "The barrier is the largest rise in free energy along the path, from the separate reactants, their complex, or any intermediate that is reached before that rise's top. B3LYP-D4, with estimated thermal terms, judges which minima off the path are so reached. But where such a minimum seemed deep enough to raise the barrier, and its way in lay within about 30 kJ/mol of that top, ωB97M-V at 25 °C settles it for all methods. Every method's barrier is along the path that is lowest by ωB97M-V, which needn't be its own lowest. Rates are Eyring's, with no tunnelling or recrossing. The continuum is that of pure water at 25 °C at every temperature, which is a rough stand-in for a hot or concentrated bath, and its own entropy is counted in the energy. Bringing molecules together costs a gas's entropy here, so a barrier from the separate reactants probably grows too fast with temperature, by roughly 15 kJ/mol in 100 K, and these rates give no reliable activation energy."}, "known_errors": "These calculations missed their check against measurements, in every method. On 31 measured rates of molecules in water, ωB97M-V's barriers are 13 kJ/mol (17%) off on average, which is over a hundredfold in rate. It orders 49 of 53 clearly different pairs of molecules' rates rightly, but its differences are about as far off as the measured ones are large. Against 19 etch rates of Si, Ge and their compounds, each taken as one site's barrier, it's 27 kJ/mol (30%) off, and orders only 16 of 21 clear pairs rightly, so it doesn't predict selectivities. Its 22 activation energies are 30 kJ/mol (51%) too low on average. No molecule tested an oxidation, fluoride's attack on Si, or any bond of Si or Ge but Si–O, and nothing tested HfO₂, ZrO₂, a low-k film or any III–V compound but AlN. For Si–N bonds, ωB97M-V's barriers are 38 kJ/mol (40%) too low on average against six etch rates of silicon nitride, and they wrongly make it faster than silica in dilute HF. In our own tests, three new searches in place of the one, with an earlier and less thorough way of following them up, moved 102 barriers by 4 kJ/mol (6%) on average, 13 of them by over 10, and by at most 26. Converging and vibrating the structures again in a triple-zeta basis on every atom moved 21 smaller cases' barriers by 1.2 kJ/mol (1.4%) on average, and by at most 4. The forces leave out the grid's response. Adding it, on a finer grid, moved 34 structures' free energies by 0.3 kJ/mol on average (0.4% of a typical barrier), and by at most 3.", "separate_reactants": {"about": "The zero of every level is the cluster alone at 1 mol/L, and the etchant together with its waters at 1 mol/L, each in the continuum. The etchant's waters are arranged as in a further search, for forms with fewer hydrogen bonds, whose softer vibrations lower the free energy. ", "cluster": {"centre": "Si2", "centre's_charge": 1.85, "centre's_neighbours": [{"atoms": "Si2–N5", "group": "NH(Si), which leaves", "length_ang": 1.715, "bond_order": 0.76, "charge": -1.21, "hydrogen_bonds_accepted": 0}, {"atoms": "Si2–N1", "group": "NH₂", "length_ang": 1.704, "bond_order": 0.82, "charge": -1.06, "hydrogen_bonds_accepted": 0, "angle_from_the_leaving_atom": 121}, {"atoms": "Si2–N3", "group": "NH₂", "length_ang": 1.691, "bond_order": 0.86, "charge": -1.05, "hydrogen_bonds_accepted": 0, "angle_from_the_leaving_atom": 106}, {"atoms": "Si2–F4", "group": "F", "length_ang": 1.635, "bond_order": 0.59, "charge": -0.6, "hydrogen_bonds_accepted": 0, "angle_from_the_leaving_atom": 104}], "highest_filled_eV": -9.524, "lowest_empty_eV": 0.815}, "etchant_with_its_waters": {"molecules": "F⁻ + 6 H₂O", "highest_filled_eV": -11.14, "imaginary_modes_counted_as_real_per_cm": ["4i"]}}, "mechanism": "associative: the centre takes a new group, and the bond breaks afterwards", "lowest_path_found": [{"point": "the reactants' complex", "molecules": "Si₂H₈N₃F + F⁻ + 6 H₂O", "free_energy_at_25_C_kJ_per_mol": {"ωB97M-V": 28.2, "PBE0-D3(BJ)": 20.5, "r²SCAN-D4": 18.4, "LC-ωPBE-D3(BJ)": 30.6, "ωB97M-V in C-PCM": 28.0}, "energy_without_thermal_terms_by_ωB97M-V_kJ_per_mol": -52.8, "centre": "Si2", "centre's_charge": 1.86, "centre's_neighbours": [{"atoms": "Si2–N5", "group": "NH(Si), which leaves", "length_ang": 1.698, "bond_order": 0.81, "charge": -1.2, "hydrogen_bonds_accepted": 0}, {"atoms": "Si2–N1", "group": "NH₂", "length_ang": 1.712, "bond_order": 0.81, "charge": -1.03, "hydrogen_bonds_accepted": 1, "angle_from_the_leaving_atom": 113}, {"atoms": "Si2–N3", "group": "NH₂", "length_ang": 1.715, "bond_order": 0.8, "charge": -1.03, "hydrogen_bonds_accepted": 1, "angle_from_the_leaving_atom": 114}, {"atoms": "Si2–F4", "group": "F", "length_ang": 1.638, "bond_order": 0.59, "charge": -0.59, "hydrogen_bonds_accepted": 0, "angle_from_the_leaving_atom": 103}], "imaginary_modes_counted_as_real_per_cm": ["4i"]}, {"point": "saddle 1", "what": "Between the two ends of its descents, Si2–O8 forms.", "unstable_mode_per_cm": "84i", "that_mode_mostly_changes": ["Si2–O8"], "free_energy_at_25_C_kJ_per_mol": {"ωB97M-V": 58.8, "PBE0-D3(BJ)": 55.8, "r²SCAN-D4": 51.4, "LC-ωPBE-D3(BJ)": 62.3, "ωB97M-V in C-PCM": 56.6}, "energy_without_thermal_terms_by_ωB97M-V_kJ_per_mol": -28.3, "centre": "Si2", "centre's_charge": 1.82, "centre's_neighbours": [{"atoms": "Si2–N5", "group": "NH(Si), which leaves", "length_ang": 1.716, "bond_order": 0.77, "charge": -1.2, "hydrogen_bonds_accepted": 0}, {"atoms": "Si2–N1", "group": "NH₂", "length_ang": 1.738, "bond_order": 0.75, "charge": -1.01, "hydrogen_bonds_accepted": 1, "angle_from_the_leaving_atom": 117}, {"atoms": "Si2–N3", "group": "NH₂", "length_ang": 1.729, "bond_order": 0.78, "charge": -1.01, "hydrogen_bonds_accepted": 1, "angle_from_the_leaving_atom": 116}, {"atoms": "Si2–F4", "group": "F", "length_ang": 1.66, "bond_order": 0.56, "charge": -0.61, "hydrogen_bonds_accepted": 0, "angle_from_the_leaving_atom": 99}, {"atoms": "Si2–O8", "group": "OH₂", "length_ang": 2.449, "bond_order": 0.16, "charge": -0.75, "hydrogen_bonds_accepted": 1, "angle_from_the_leaving_atom": 82}]}, {"point": "intermediate 1", "what": "an adduct", "molecules": "Si₂H₁₀N₃OF + F⁻ + 5 H₂O", "free_energy_at_25_C_kJ_per_mol": {"ωB97M-V": 54.3, "PBE0-D3(BJ)": 45.7, "r²SCAN-D4": 40.9, "LC-ωPBE-D3(BJ)": 54.1, "ωB97M-V in C-PCM": 49.6}, "energy_without_thermal_terms_by_ωB97M-V_kJ_per_mol": -46.7, "centre": "Si2", "centre's_charge": 1.79, "centre's_neighbours": [{"atoms": "Si2–N5", "group": "NH(Si), which leaves", "length_ang": 1.757, "bond_order": 0.71, "charge": -1.17, "hydrogen_bonds_accepted": 1}, {"atoms": "Si2–N1", "group": "NH₂", "length_ang": 1.754, "bond_order": 0.74, "charge": -1.0, "hydrogen_bonds_accepted": 1, "angle_from_the_leaving_atom": 120}, {"atoms": "Si2–N3", "group": "NH₂", "length_ang": 1.744, "bond_order": 0.75, "charge": -1.02, "hydrogen_bonds_accepted": 1, "angle_from_the_leaving_atom": 117}, {"atoms": "Si2–F4", "group": "F", "length_ang": 1.724, "bond_order": 0.47, "charge": -0.64, "hydrogen_bonds_accepted": 0, "angle_from_the_leaving_atom": 90}, {"atoms": "Si2–O8", "group": "OH₂", "length_ang": 1.92, "bond_order": 0.4, "charge": -0.74, "hydrogen_bonds_accepted": 0, "angle_from_the_leaving_atom": 90}]}, {"point": "saddle 2", "what": "Between the two ends of its descents, H28 moves from O11 to F7 and H29 moves from O8 to O11.", "unstable_mode_per_cm": "634i", "that_mode_mostly_changes": ["O8–H29", "O11–H29", "F7–H28", "O11–H28"], "free_energy_at_25_C_kJ_per_mol": {"ωB97M-V": 72.6, "PBE0-D3(BJ)": 58.7, "r²SCAN-D4": 51.1, "LC-ωPBE-D3(BJ)": 67.9, "ωB97M-V in C-PCM": 67.4}, "energy_without_thermal_terms_by_ωB97M-V_kJ_per_mol": -11.7, "centre": "Si2", "centre's_charge": 1.78, "centre's_neighbours": [{"atoms": "Si2–N5", "group": "NH(Si), which leaves", "length_ang": 1.769, "bond_order": 0.69, "charge": -1.16, "hydrogen_bonds_accepted": 1}, {"atoms": "Si2–N1", "group": "NH₂", "length_ang": 1.765, "bond_order": 0.73, "charge": -0.99, "hydrogen_bonds_accepted": 1, "angle_from_the_leaving_atom": 119}, {"atoms": "Si2–N3", "group": "NH₂", "length_ang": 1.753, "bond_order": 0.74, "charge": -1.01, "hydrogen_bonds_accepted": 1, "angle_from_the_leaving_atom": 117}, {"atoms": "Si2–F4", "group": "F", "length_ang": 1.76, "bond_order": 0.44, "charge": -0.66, "hydrogen_bonds_accepted": 0, "angle_from_the_leaving_atom": 89}, {"atoms": "Si2–O8", "group": "OH", "length_ang": 1.82, "bond_order": 0.49, "charge": -0.84, "hydrogen_bonds_accepted": 1, "angle_from_the_leaving_atom": 92}], "other_changing_bonds": [{"atoms": "F7–H28", "length_ang": 1.218, "bond_order": 0.34}, {"atoms": "O8–H29", "length_ang": 1.286, "bond_order": 0.35}, {"atoms": "O11–H28", "length_ang": 1.138, "bond_order": 0.5}, {"atoms": "O11–H29", "length_ang": 1.142, "bond_order": 0.49}]}, {"point": "intermediate 2", "what": "an adduct", "molecules": "Si₂H₉N₃OF⁻ + F⁻ + H₃O⁺ + 4 H₂O", "free_energy_at_25_C_kJ_per_mol": {"ωB97M-V": 65.9, "PBE0-D3(BJ)": 50.4, "r²SCAN-D4": 46.1, "LC-ωPBE-D3(BJ)": 60.4, "ωB97M-V in C-PCM": 57.4}, "energy_without_thermal_terms_by_ωB97M-V_kJ_per_mol": -20.5, "centre": "Si2", "centre's_charge": 1.79, "centre's_neighbours": [{"atoms": "Si2–N5", "group": "NH(Si), which leaves", "length_ang": 1.774, "bond_order": 0.68, "charge": -1.16, "hydrogen_bonds_accepted": 1}, {"atoms": "Si2–N1", "group": "NH₂", "length_ang": 1.779, "bond_order": 0.69, "charge": -0.96, "hydrogen_bonds_accepted": 1, "angle_from_the_leaving_atom": 119}, {"atoms": "Si2–N3", "group": "NH₂", "length_ang": 1.769, "bond_order": 0.72, "charge": -0.98, "hydrogen_bonds_accepted": 1, "angle_from_the_leaving_atom": 120}, {"atoms": "Si2–F4", "group": "F", "length_ang": 1.765, "bond_order": 0.44, "charge": -0.68, "hydrogen_bonds_accepted": 0, "angle_from_the_leaving_atom": 90}, {"atoms": "Si2–O8", "group": "OH", "length_ang": 1.767, "bond_order": 0.54, "charge": -0.91, "hydrogen_bonds_accepted": 1, "angle_from_the_leaving_atom": 92}]}, {"point": "saddle 3", "what": "Between the two ends of its descents, H26 moves from O10 to N1.", "unstable_mode_per_cm": "174i", "that_mode_mostly_changes": ["N1–H26", "O10–H26"], "free_energy_at_25_C_kJ_per_mol": {"ωB97M-V": 70.0, "PBE0-D3(BJ)": 53.3, "r²SCAN-D4": 48.6, "LC-ωPBE-D3(BJ)": 63.3, "ωB97M-V in C-PCM": 62.4}, "energy_without_thermal_terms_by_ωB97M-V_kJ_per_mol": -18.6, "centre": "Si2", "centre's_charge": 1.79, "centre's_neighbours": [{"atoms": "Si2–N5", "group": "NH(Si), which leaves", "length_ang": 1.771, "bond_order": 0.69, "charge": -1.16, "hydrogen_bonds_accepted": 1}, {"atoms": "Si2–N1", "group": "NH₂", "length_ang": 1.79, "bond_order": 0.67, "charge": -0.94, "hydrogen_bonds_accepted": 1, "angle_from_the_leaving_atom": 119}, {"atoms": "Si2–N3", "group": "NH₂", "length_ang": 1.766, "bond_order": 0.73, "charge": -0.98, "hydrogen_bonds_accepted": 1, "angle_from_the_leaving_atom": 121}, {"atoms": "Si2–F4", "group": "F", "length_ang": 1.762, "bond_order": 0.45, "charge": -0.68, "hydrogen_bonds_accepted": 0, "angle_from_the_leaving_atom": 90}, {"atoms": "Si2–O8", "group": "OH", "length_ang": 1.764, "bond_order": 0.54, "charge": -0.92, "hydrogen_bonds_accepted": 1, "angle_from_the_leaving_atom": 92}], "other_changing_bonds": [{"atoms": "N1–H26", "length_ang": 1.482, "bond_order": 0.28}, {"atoms": "O10–H17", "length_ang": 1.108, "bond_order": 0.53}, {"atoms": "O10–H26", "length_ang": 1.092, "bond_order": 0.56}]}, {"point": "intermediate 3", "what": "an adduct", "molecules": "Si₂H₁₀N₃OF + F⁻ + 5 H₂O", "free_energy_at_25_C_kJ_per_mol": {"ωB97M-V": -8.6, "PBE0-D3(BJ)": -11.9, "r²SCAN-D4": -18.7, "LC-ωPBE-D3(BJ)": -7.7, "ωB97M-V in C-PCM": -11.5}, "energy_without_thermal_terms_by_ωB97M-V_kJ_per_mol": -101.0, "centre": "Si2", "centre's_charge": 1.8, "centre's_neighbours": [{"atoms": "Si2–N5", "group": "NH(Si), which leaves", "length_ang": 1.738, "bond_order": 0.75, "charge": -1.18, "hydrogen_bonds_accepted": 0}, {"atoms": "Si2–N1", "group": "NH₂", "length_ang": 1.757, "bond_order": 0.73, "charge": -1.01, "hydrogen_bonds_accepted": 1, "angle_from_the_leaving_atom": 124}, {"atoms": "Si2–N3", "group": "NH₃", "length_ang": 1.999, "bond_order": 0.42, "charge": -0.78, "hydrogen_bonds_accepted": 0, "angle_from_the_leaving_atom": 90}, {"atoms": "Si2–F4", "group": "F", "length_ang": 1.721, "bond_order": 0.47, "charge": -0.64, "hydrogen_bonds_accepted": 0, "angle_from_the_leaving_atom": 91}, {"atoms": "Si2–O8", "group": "OH", "length_ang": 1.672, "bond_order": 0.7, "charge": -0.91, "hydrogen_bonds_accepted": 1, "angle_from_the_leaving_atom": 119}]}, {"point": "saddle 4", "what": "Between the two ends of its descents, H16 moves from O9 to N3 and H22 moves from O8 to O9.", "unstable_mode_per_cm": "962i", "that_mode_mostly_changes": ["O9–H16", "N3–H16"], "free_energy_at_25_C_kJ_per_mol": {"ωB97M-V": 51.8, "PBE0-D3(BJ)": 39.7, "r²SCAN-D4": 29.6, "LC-ωPBE-D3(BJ)": 46.4, "ωB97M-V in C-PCM": 53.8}, "energy_without_thermal_terms_by_ωB97M-V_kJ_per_mol": -37.4, "centre": "Si2", "centre's_charge": 1.82, "centre's_neighbours": [{"atoms": "Si2–N5", "group": "NH(Si), which leaves", "length_ang": 1.735, "bond_order": 0.77, "charge": -1.18, "hydrogen_bonds_accepted": 1}, {"atoms": "Si2–N1", "group": "NH₃", "length_ang": 1.958, "bond_order": 0.46, "charge": -0.77, "hydrogen_bonds_accepted": 0, "angle_from_the_leaving_atom": 90}, {"atoms": "Si2–N3", "group": "NH₃", "length_ang": 1.886, "bond_order": 0.55, "charge": -0.87, "hydrogen_bonds_accepted": 0, "angle_from_the_leaving_atom": 95}, {"atoms": "Si2–F4", "group": "F", "length_ang": 1.656, "bond_order": 0.56, "charge": -0.61, "hydrogen_bonds_accepted": 0, "angle_from_the_leaving_atom": 119}, {"atoms": "Si2–O8", "group": "OH", "length_ang": 1.667, "bond_order": 0.72, "charge": -0.91, "hydrogen_bonds_accepted": 1, "angle_from_the_leaving_atom": 124}], "other_changing_bonds": [{"atoms": "N3–H16", "length_ang": 1.237, "bond_order": 0.49}, {"atoms": "O9–H16", "length_ang": 1.283, "bond_order": 0.37}]}, {"point": "intermediate 4", "what": "an adduct", "molecules": "Si₂H₁₀N₃OF + F⁻ + 5 H₂O", "free_energy_at_25_C_kJ_per_mol": {"ωB97M-V": 16.4, "PBE0-D3(BJ)": 7.9, "r²SCAN-D4": -0.9, "LC-ωPBE-D3(BJ)": 13.1, "ωB97M-V in C-PCM": 18.9}, "energy_without_thermal_terms_by_ωB97M-V_kJ_per_mol": -83.9, "centre": "Si2", "centre's_charge": 1.81, "centre's_neighbours": [{"atoms": "Si2–N5", "group": "NH(Si), which leaves", "length_ang": 1.733, "bond_order": 0.76, "charge": -1.19, "hydrogen_bonds_accepted": 0}, {"atoms": "Si2–N1", "group": "NH₃", "length_ang": 1.947, "bond_order": 0.46, "charge": -0.78, "hydrogen_bonds_accepted": 0, "angle_from_the_leaving_atom": 91}, {"atoms": "Si2–N3", "group": "NH₃", "length_ang": 2.024, "bond_order": 0.4, "charge": -0.76, "hydrogen_bonds_accepted": 0, "angle_from_the_leaving_atom": 91}, {"atoms": "Si2–F4", "group": "F", "length_ang": 1.66, "bond_order": 0.56, "charge": -0.61, "hydrogen_bonds_accepted": 0, "angle_from_the_leaving_atom": 117}, {"atoms": "Si2–O8", "group": "O", "length_ang": 1.602, "bond_order": 0.9, "charge": -1.05, "hydrogen_bonds_accepted": 3, "angle_from_the_leaving_atom": 125}]}, {"point": "saddle 5", "what": "Between the two ends of its descents, Si2–F7 forms and H22 moves from O9 to O8.", "unstable_mode_per_cm": "56i", "that_mode_mostly_changes": ["Si2–F7"], "free_energy_at_25_C_kJ_per_mol": {"ωB97M-V": 54.2, "PBE0-D3(BJ)": 50.4, "r²SCAN-D4": 38.0, "LC-ωPBE-D3(BJ)": 52.7, "ωB97M-V in C-PCM": 59.5}, "energy_without_thermal_terms_by_ωB97M-V_kJ_per_mol": -33.2, "centre": "Si2", "centre's_charge": 1.82, "centre's_neighbours": [{"atoms": "Si2–N5", "group": "NH(Si), which leaves", "length_ang": 1.74, "bond_order": 0.7, "charge": -1.2, "hydrogen_bonds_accepted": 0}, {"atoms": "Si2–N1", "group": "NH₃", "length_ang": 1.946, "bond_order": 0.45, "charge": -0.76, "hydrogen_bonds_accepted": 0, "angle_from_the_leaving_atom": 103}, {"atoms": "Si2–N3", "group": "NH₃", "length_ang": 1.944, "bond_order": 0.46, "charge": -0.75, "hydrogen_bonds_accepted": 0, "angle_from_the_leaving_atom": 102}, {"atoms": "Si2–F4", "group": "F", "length_ang": 1.699, "bond_order": 0.52, "charge": -0.64, "hydrogen_bonds_accepted": 0, "angle_from_the_leaving_atom": 97}, {"atoms": "Si2–F7", "group": "F", "length_ang": 2.603, "bond_order": 0.11, "charge": -0.7, "hydrogen_bonds_accepted": 2, "angle_from_the_leaving_atom": 172}, {"atoms": "Si2–O8", "group": "O", "length_ang": 1.624, "bond_order": 0.83, "charge": -1.06, "hydrogen_bonds_accepted": 2, "angle_from_the_leaving_atom": 104}], "other_changing_bonds": [{"atoms": "O8–H22", "length_ang": 1.451, "bond_order": 0.24}, {"atoms": "O9–H22", "length_ang": 1.053, "bond_order": 0.62}], "other_imaginary_modes_counted_as_real_per_cm": ["6i"]}, {"point": "intermediate 5", "what": "an adduct", "molecules": "Si₂H₁₁N₃OF₂ + OH⁻ + 4 H₂O", "free_energy_at_25_C_kJ_per_mol": {"ωB97M-V": 13.1, "PBE0-D3(BJ)": 11.2, "r²SCAN-D4": -3.6, "LC-ωPBE-D3(BJ)": 12.6, "ωB97M-V in C-PCM": 13.4}, "energy_without_thermal_terms_by_ωB97M-V_kJ_per_mol": -91.4, "centre": "Si2", "centre's_charge": 1.83, "centre's_neighbours": [{"atoms": "Si2–N5", "group": "NH(Si), which leaves", "length_ang": 1.83, "bond_order": 0.6, "charge": -1.16, "hydrogen_bonds_accepted": 1}, {"atoms": "Si2–N1", "group": "NH₃", "length_ang": 1.955, "bond_order": 0.45, "charge": -0.76, "hydrogen_bonds_accepted": 0, "angle_from_the_leaving_atom": 94}, {"atoms": "Si2–N3", "group": "NH₃", "length_ang": 1.96, "bond_order": 0.44, "charge": -0.75, "hydrogen_bonds_accepted": 0, "angle_from_the_leaving_atom": 94}, {"atoms": "Si2–F4", "group": "F", "length_ang": 1.724, "bond_order": 0.49, "charge": -0.66, "hydrogen_bonds_accepted": 0, "angle_from_the_leaving_atom": 175}, {"atoms": "Si2–F7", "group": "F", "length_ang": 1.741, "bond_order": 0.46, "charge": -0.65, "hydrogen_bonds_accepted": 0, "angle_from_the_leaving_atom": 88}, {"atoms": "Si2–O8", "group": "OH", "length_ang": 1.722, "bond_order": 0.62, "charge": -0.95, "hydrogen_bonds_accepted": 1, "angle_from_the_leaving_atom": 94}]}, {"point": "saddle 6", "what": "Between the two ends of its descents, H18 moves from O8 to O11.", "unstable_mode_per_cm": "860i", "that_mode_mostly_changes": ["O11–H18", "O8–H18"], "free_energy_at_25_C_kJ_per_mol": {"ωB97M-V": 16.3, "PBE0-D3(BJ)": 13.1, "r²SCAN-D4": -4.5, "LC-ωPBE-D3(BJ)": 13.7, "ωB97M-V in C-PCM": 21.2}, "energy_without_thermal_terms_by_ωB97M-V_kJ_per_mol": -72.7, "note": "By ωB97M-V, with the thermal terms, it lies under a neighbouring minimum, and so is no barrier from that side.", "centre": "Si2", "centre's_charge": 1.81, "centre's_neighbours": [{"atoms": "Si2–N5", "group": "NH(Si), which leaves", "length_ang": 1.821, "bond_order": 0.61, "charge": -1.17, "hydrogen_bonds_accepted": 1}, {"atoms": "Si2–N1", "group": "NH₃", "length_ang": 1.965, "bond_order": 0.44, "charge": -0.74, "hydrogen_bonds_accepted": 0, "angle_from_the_leaving_atom": 93}, {"atoms": "Si2–N3", "group": "NH₃", "length_ang": 1.962, "bond_order": 0.44, "charge": -0.75, "hydrogen_bonds_accepted": 0, "angle_from_the_leaving_atom": 94}, {"atoms": "Si2–F4", "group": "F", "length_ang": 1.744, "bond_order": 0.46, "charge": -0.65, "hydrogen_bonds_accepted": 0, "angle_from_the_leaving_atom": 88}, {"atoms": "Si2–F7", "group": "F", "length_ang": 1.76, "bond_order": 0.46, "charge": -0.63, "hydrogen_bonds_accepted": 1, "angle_from_the_leaving_atom": 173}, {"atoms": "Si2–O8", "group": "OH", "length_ang": 1.696, "bond_order": 0.67, "charge": -0.96, "hydrogen_bonds_accepted": 2, "angle_from_the_leaving_atom": 95}], "other_changing_bonds": [{"atoms": "O8–H18", "length_ang": 1.197, "bond_order": 0.44}, {"atoms": "O11–H18", "length_ang": 1.231, "bond_order": 0.42}]}, {"point": "intermediate 6", "what": "an adduct", "molecules": "Si₂H₁₀N₃OF₂⁻ + 5 H₂O", "free_energy_at_25_C_kJ_per_mol": {"ωB97M-V": 18.2, "PBE0-D3(BJ)": 15.2, "r²SCAN-D4": -0.9, "LC-ωPBE-D3(BJ)": 16.4, "ωB97M-V in C-PCM": 21.9}, "energy_without_thermal_terms_by_ωB97M-V_kJ_per_mol": -78.7, "centre": "Si2", "centre's_charge": 1.8, "centre's_neighbours": [{"atoms": "Si2–N5", "group": "NH(Si), which leaves", "length_ang": 1.83, "bond_order": 0.6, "charge": -1.17, "hydrogen_bonds_accepted": 1}, {"atoms": "Si2–N1", "group": "NH₃", "length_ang": 1.978, "bond_order": 0.43, "charge": -0.74, "hydrogen_bonds_accepted": 0, "angle_from_the_leaving_atom": 93}, {"atoms": "Si2–N3", "group": "NH₃", "length_ang": 1.967, "bond_order": 0.43, "charge": -0.74, "hydrogen_bonds_accepted": 0, "angle_from_the_leaving_atom": 94}, {"atoms": "Si2–F4", "group": "F", "length_ang": 1.761, "bond_order": 0.45, "charge": -0.65, "hydrogen_bonds_accepted": 0, "angle_from_the_leaving_atom": 86}, {"atoms": "Si2–F7", "group": "F", "length_ang": 1.767, "bond_order": 0.45, "charge": -0.63, "hydrogen_bonds_accepted": 1, "angle_from_the_leaving_atom": 171}, {"atoms": "Si2–O8", "group": "O", "length_ang": 1.669, "bond_order": 0.73, "charge": -1.03, "hydrogen_bonds_accepted": 3, "angle_from_the_leaving_atom": 96}]}, {"point": "saddle 7", "what": "Between the two ends of its descents, H18 moves from O11 to N5.", "unstable_mode_per_cm": "850i", "that_mode_mostly_changes": ["O11–H18", "N5–H18"], "free_energy_at_25_C_kJ_per_mol": {"ωB97M-V": 46.3, "PBE0-D3(BJ)": 37.0, "r²SCAN-D4": 17.7, "LC-ωPBE-D3(BJ)": 41.2, "ωB97M-V in C-PCM": 49.1}, "energy_without_thermal_terms_by_ωB97M-V_kJ_per_mol": -48.5, "note": "By ωB97M-V, with the thermal terms, it lies under a neighbouring minimum, and so is no barrier from that side.", "centre": "Si2", "centre's_charge": 1.82, "centre's_neighbours": [{"atoms": "Si2–N5", "group": "NH₂(Si), which leaves", "length_ang": 1.931, "bond_order": 0.49, "charge": -1.03, "hydrogen_bonds_accepted": 0}, {"atoms": "Si2–N1", "group": "NH₃", "length_ang": 1.975, "bond_order": 0.43, "charge": -0.75, "hydrogen_bonds_accepted": 0, "angle_from_the_leaving_atom": 91}, {"atoms": "Si2–N3", "group": "NH₃", "length_ang": 1.948, "bond_order": 0.46, "charge": -0.76, "hydrogen_bonds_accepted": 0, "angle_from_the_leaving_atom": 92}, {"atoms": "Si2–F4", "group": "F", "length_ang": 1.721, "bond_order": 0.49, "charge": -0.66, "hydrogen_bonds_accepted": 0, "angle_from_the_leaving_atom": 171}, {"atoms": "Si2–F7", "group": "F", "length_ang": 1.75, "bond_order": 0.46, "charge": -0.65, "hydrogen_bonds_accepted": 0, "angle_from_the_leaving_atom": 85}, {"atoms": "Si2–O8", "group": "O", "length_ang": 1.657, "bond_order": 0.74, "charge": -1.04, "hydrogen_bonds_accepted": 3, "angle_from_the_leaving_atom": 93}], "other_changing_bonds": [{"atoms": "N5–H18", "length_ang": 1.22, "bond_order": 0.51}, {"atoms": "O11–H18", "length_ang": 1.315, "bond_order": 0.35}]}, {"point": "intermediate 7", "what": "an adduct", "molecules": "Si₂H₁₁N₃OF₂ + OH⁻ + 4 H₂O", "free_energy_at_25_C_kJ_per_mol": {"ωB97M-V": 47.7, "PBE0-D3(BJ)": 41.9, "r²SCAN-D4": 24.7, "LC-ωPBE-D3(BJ)": 44.4, "ωB97M-V in C-PCM": 53.3}, "energy_without_thermal_terms_by_ωB97M-V_kJ_per_mol": -53.6, "centre": "Si2", "centre's_charge": 1.83, "centre's_neighbours": [{"atoms": "Si2–N5", "group": "NH₂(Si), which leaves", "length_ang": 1.99, "bond_order": 0.43, "charge": -0.96, "hydrogen_bonds_accepted": 0}, {"atoms": "Si2–N1", "group": "NH₃", "length_ang": 1.971, "bond_order": 0.44, "charge": -0.75, "hydrogen_bonds_accepted": 0, "angle_from_the_leaving_atom": 90}, {"atoms": "Si2–N3", "group": "NH₃", "length_ang": 1.934, "bond_order": 0.47, "charge": -0.76, "hydrogen_bonds_accepted": 0, "angle_from_the_leaving_atom": 91}, {"atoms": "Si2–F4", "group": "F", "length_ang": 1.709, "bond_order": 0.5, "charge": -0.65, "hydrogen_bonds_accepted": 0, "angle_from_the_leaving_atom": 171}, {"atoms": "Si2–F7", "group": "F", "length_ang": 1.741, "bond_order": 0.46, "charge": -0.64, "hydrogen_bonds_accepted": 0, "angle_from_the_leaving_atom": 84}, {"atoms": "Si2–O8", "group": "O", "length_ang": 1.65, "bond_order": 0.76, "charge": -1.05, "hydrogen_bonds_accepted": 3, "angle_from_the_leaving_atom": 91}]}, {"point": "saddle 8", "what": "Between the two ends of its descents, H28 moves from N1 to O11.", "unstable_mode_per_cm": "1010i", "that_mode_mostly_changes": ["N1–H28", "O11–H28"], "free_energy_at_25_C_kJ_per_mol": {"ωB97M-V": 48.9, "PBE0-D3(BJ)": 44.9, "r²SCAN-D4": 24.6, "LC-ωPBE-D3(BJ)": 45.5, "ωB97M-V in C-PCM": 55.3}, "energy_without_thermal_terms_by_ωB97M-V_kJ_per_mol": -38.9, "centre": "Si2", "centre's_charge": 1.81, "centre's_neighbours": [{"atoms": "Si2–N5", "group": "NH₂(Si), which leaves", "length_ang": 2.042, "bond_order": 0.39, "charge": -0.94, "hydrogen_bonds_accepted": 0}, {"atoms": "Si2–N1", "group": "NH₂", "length_ang": 1.856, "bond_order": 0.58, "charge": -0.89, "hydrogen_bonds_accepted": 1, "angle_from_the_leaving_atom": 91}, {"atoms": "Si2–N3", "group": "NH₃", "length_ang": 2.001, "bond_order": 0.42, "charge": -0.74, "hydrogen_bonds_accepted": 0, "angle_from_the_leaving_atom": 87}, {"atoms": "Si2–F4", "group": "F", "length_ang": 1.715, "bond_order": 0.5, "charge": -0.65, "hydrogen_bonds_accepted": 0, "angle_from_the_leaving_atom": 170}, {"atoms": "Si2–F7", "group": "F", "length_ang": 1.749, "bond_order": 0.46, "charge": -0.64, "hydrogen_bonds_accepted": 0, "angle_from_the_leaving_atom": 83}, {"atoms": "Si2–O8", "group": "O", "length_ang": 1.668, "bond_order": 0.73, "charge": -1.03, "hydrogen_bonds_accepted": 4, "angle_from_the_leaving_atom": 91}], "other_changing_bonds": [{"atoms": "N1–H28", "length_ang": 1.315, "bond_order": 0.42}, {"atoms": "O11–H28", "length_ang": 1.202, "bond_order": 0.45}]}, {"point": "intermediate 8", "what": "an adduct", "molecules": "Si₂H₁₀N₃OF₂⁻ + 5 H₂O", "free_energy_at_25_C_kJ_per_mol": {"ωB97M-V": 47.4, "PBE0-D3(BJ)": 49.3, "r²SCAN-D4": 30.6, "LC-ωPBE-D3(BJ)": 48.0, "ωB97M-V in C-PCM": 54.9}, "energy_without_thermal_terms_by_ωB97M-V_kJ_per_mol": -50.2, "centre": "Si2", "centre's_charge": 1.8, "centre's_neighbours": [{"atoms": "Si2–N5", "group": "NH₂(Si), which leaves", "length_ang": 2.075, "bond_order": 0.36, "charge": -0.93, "hydrogen_bonds_accepted": 0}, {"atoms": "Si2–N1", "group": "NH₂", "length_ang": 1.819, "bond_order": 0.64, "charge": -0.97, "hydrogen_bonds_accepted": 1, "angle_from_the_leaving_atom": 92}, {"atoms": "Si2–N3", "group": "NH₃", "length_ang": 2.024, "bond_order": 0.41, "charge": -0.74, "hydrogen_bonds_accepted": 0, "angle_from_the_leaving_atom": 86}, {"atoms": "Si2–F4", "group": "F", "length_ang": 1.72, "bond_order": 0.49, "charge": -0.66, "hydrogen_bonds_accepted": 0, "angle_from_the_leaving_atom": 168}, {"atoms": "Si2–F7", "group": "F", "length_ang": 1.751, "bond_order": 0.46, "charge": -0.64, "hydrogen_bonds_accepted": 0, "angle_from_the_leaving_atom": 83}, {"atoms": "Si2–O8", "group": "O", "length_ang": 1.673, "bond_order": 0.72, "charge": -1.03, "hydrogen_bonds_accepted": 4, "angle_from_the_leaving_atom": 90}]}, {"point": "saddle 9", "what": "Between the two ends of its descents, Si2–N5 breaks.", "unstable_mode_per_cm": "90i", "that_mode_mostly_changes": ["Si2–N5"], "free_energy_at_25_C_kJ_per_mol": {"ωB97M-V": 45.4, "PBE0-D3(BJ)": 50.5, "r²SCAN-D4": 30.9, "LC-ωPBE-D3(BJ)": 52.1, "ωB97M-V in C-PCM": 49.8}, "energy_without_thermal_terms_by_ωB97M-V_kJ_per_mol": -44.1, "note": "By ωB97M-V, with the thermal terms, it lies under a neighbouring minimum, and so is no barrier from that side.", "centre": "Si2", "centre's_charge": 1.84, "centre's_neighbours": [{"atoms": "Si2–N5", "group": "NH₂(Si), which leaves", "length_ang": 2.63, "bond_order": 0.14, "charge": -0.99, "hydrogen_bonds_accepted": 0}, {"atoms": "Si2–N1", "group": "NH₂", "length_ang": 1.797, "bond_order": 0.67, "charge": -0.98, "hydrogen_bonds_accepted": 1, "angle_from_the_leaving_atom": 90}, {"atoms": "Si2–N3", "group": "NH₃", "length_ang": 2.006, "bond_order": 0.42, "charge": -0.74, "hydrogen_bonds_accepted": 0, "angle_from_the_leaving_atom": 82}, {"atoms": "Si2–F4", "group": "F", "length_ang": 1.683, "bond_order": 0.53, "charge": -0.64, "hydrogen_bonds_accepted": 0, "angle_from_the_leaving_atom": 167}, {"atoms": "Si2–F7", "group": "F", "length_ang": 1.703, "bond_order": 0.51, "charge": -0.63, "hydrogen_bonds_accepted": 0, "angle_from_the_leaving_atom": 77}, {"atoms": "Si2–O8", "group": "O", "length_ang": 1.645, "bond_order": 0.78, "charge": -1.03, "hydrogen_bonds_accepted": 4, "angle_from_the_leaving_atom": 83}]}, {"point": "the products' complex", "molecules": "SiH₅N₂OF₂⁻ + SiH₅N + 5 H₂O", "free_energy_at_25_C_kJ_per_mol": {"ωB97M-V": -7.8, "PBE0-D3(BJ)": -7.1, "r²SCAN-D4": -14.9, "LC-ωPBE-D3(BJ)": -1.4, "ωB97M-V in C-PCM": -6.6}, "energy_without_thermal_terms_by_ωB97M-V_kJ_per_mol": -95.5, "centre": "Si2", "centre's_charge": 1.85, "centre's_neighbours": [{"atoms": "Si2–N5", "group": "NH₂(Si), which leaves", "length_ang": 4.136, "bond_order": 0, "charge": -1.01, "hydrogen_bonds_accepted": 1}, {"atoms": "Si2–N1", "group": "NH₂", "length_ang": 1.748, "bond_order": 0.73, "charge": -1.01, "hydrogen_bonds_accepted": 1}, {"atoms": "Si2–N3", "group": "NH₂", "length_ang": 1.744, "bond_order": 0.74, "charge": -1.02, "hydrogen_bonds_accepted": 1}, {"atoms": "Si2–F4", "group": "F", "length_ang": 1.737, "bond_order": 0.46, "charge": -0.64, "hydrogen_bonds_accepted": 1}, {"atoms": "Si2–F7", "group": "F", "length_ang": 1.782, "bond_order": 0.42, "charge": -0.62, "hydrogen_bonds_accepted": 2}, {"atoms": "Si2–O8", "group": "OH", "length_ang": 1.683, "bond_order": 0.7, "charge": -0.92, "hydrogen_bonds_accepted": 0}]}], "barrier": {"at_25_C_kJ_per_mol": {"ωB97M-V": 72.6, "PBE0-D3(BJ)": 62.4, "r²SCAN-D4": 56.7, "LC-ωPBE-D3(BJ)": 67.9, "ωB97M-V in C-PCM": 71.0}, "range_over_the_methods_kJ_per_mol": 15.9, "that_range_as_percent_of_ωB97M-V's_barrier": 22, "by_ωB97M-V_it_runs": "from the separate reactants to saddle 2", "its_parts_by_ωB97M-V_kJ_per_mol": {"energy_in_a_vacuum": -43.9, "the_continuum": 32.2, "zero_point_energy": 10.3, "thermal_enthalpy": -14.4, "minus_T_times_entropy": 88.4}, "the_same_rise_by_the_structures'_B3LYP-D4_kJ_per_mol": 68.5}, "rates": [{"celsius": 25, "barrier_by_ωB97M-V_kJ_per_mol": 72.6, "log10_of_the_rate_per_second_with_1_mol_per_L_of_etchant": {"ωB97M-V": 0.1, "PBE0-D3(BJ)": 1.9, "r²SCAN-D4": 2.9, "LC-ωPBE-D3(BJ)": 0.9, "ωB97M-V in C-PCM": 0.4}, "log10_of_the_dilute_rate_constant_from_the_separate_reactants_by_ωB97M-V_L_per_mol_s": 0.1}, {"celsius": 80, "barrier_by_ωB97M-V_kJ_per_mol": 88.0, "log10_of_the_rate_per_second_with_1_mol_per_L_of_etchant": {"ωB97M-V": -0.2, "PBE0-D3(BJ)": 1.9, "r²SCAN-D4": 3.0, "LC-ωPBE-D3(BJ)": 0.5, "ωB97M-V in C-PCM": 0.6}}], "another_path": {"mechanism": "associative: the centre takes a new group, and the bond breaks afterwards", "points": ["the reactants' complex", "saddle 1", "intermediate 1", "saddle 2", "intermediate 2", "saddle 3", "intermediate 3", "saddle 4", "intermediate 4", "saddle 5", "intermediate 5", {"point": "saddle 10", "what": "Between the two ends of its descents, H18 moves from O11 to N5.", "unstable_mode_per_cm": "896i", "that_mode_mostly_changes": ["O11–H18", "N5–H18"], "free_energy_at_25_C_kJ_per_mol": {"ωB97M-V": 40.1, "PBE0-D3(BJ)": 31.6, "r²SCAN-D4": 12.8, "LC-ωPBE-D3(BJ)": 35.6, "ωB97M-V in C-PCM": 39.4}, "energy_without_thermal_terms_by_ωB97M-V_kJ_per_mol": -61.5, "note": "By ωB97M-V, with the thermal terms, it lies under a neighbouring minimum, and so is no barrier from that side.", "centre": "Si2", "centre's_charge": 1.84, "centre's_neighbours": [{"atoms": "Si2–N5", "group": "NH₂(Si), which leaves", "length_ang": 1.906, "bond_order": 0.51, "charge": -1.03, "hydrogen_bonds_accepted": 0}, {"atoms": "Si2–N1", "group": "NH₃", "length_ang": 1.944, "bond_order": 0.47, "charge": -0.76, "hydrogen_bonds_accepted": 0, "angle_from_the_leaving_atom": 92}, {"atoms": "Si2–N3", "group": "NH₃", "length_ang": 1.936, "bond_order": 0.47, "charge": -0.76, "hydrogen_bonds_accepted": 0, "angle_from_the_leaving_atom": 91}, {"atoms": "Si2–F4", "group": "F", "length_ang": 1.706, "bond_order": 0.5, "charge": -0.65, "hydrogen_bonds_accepted": 0, "angle_from_the_leaving_atom": 175}, {"atoms": "Si2–F7", "group": "F", "length_ang": 1.731, "bond_order": 0.47, "charge": -0.64, "hydrogen_bonds_accepted": 0, "angle_from_the_leaving_atom": 87}, {"atoms": "Si2–O8", "group": "OH", "length_ang": 1.711, "bond_order": 0.64, "charge": -0.96, "hydrogen_bonds_accepted": 1, "angle_from_the_leaving_atom": 92}], "other_changing_bonds": [{"atoms": "N5–H18", "length_ang": 1.229, "bond_order": 0.49}, {"atoms": "O11–H18", "length_ang": 1.299, "bond_order": 0.36}]}, {"point": "intermediate 9", "what": "an adduct", "molecules": "Si₂H₁₂N₃OF₂⁺ + 2 OH⁻ + 3 H₂O", "free_energy_at_25_C_kJ_per_mol": {"ωB97M-V": 44.5, "PBE0-D3(BJ)": 38.6, "r²SCAN-D4": 21.7, "LC-ωPBE-D3(BJ)": 41.4, "ωB97M-V in C-PCM": 45.2}, "energy_without_thermal_terms_by_ωB97M-V_kJ_per_mol": -67.9, "centre": "Si2", "centre's_charge": 1.85, "centre's_neighbours": [{"atoms": "Si2–N5", "group": "NH₂(Si), which leaves", "length_ang": 1.962, "bond_order": 0.45, "charge": -0.96, "hydrogen_bonds_accepted": 0}, {"atoms": "Si2–N1", "group": "NH₃", "length_ang": 1.939, "bond_order": 0.47, "charge": -0.76, "hydrogen_bonds_accepted": 0, "angle_from_the_leaving_atom": 91}, {"atoms": "Si2–N3", "group": "NH₃", "length_ang": 1.92, "bond_order": 0.48, "charge": -0.77, "hydrogen_bonds_accepted": 0, "angle_from_the_leaving_atom": 90}, {"atoms": "Si2–F4", "group": "F", "length_ang": 1.694, "bond_order": 0.51, "charge": -0.65, "hydrogen_bonds_accepted": 0, "angle_from_the_leaving_atom": 176}, {"atoms": "Si2–F7", "group": "F", "length_ang": 1.723, "bond_order": 0.48, "charge": -0.64, "hydrogen_bonds_accepted": 0, "angle_from_the_leaving_atom": 86}, {"atoms": "Si2–O8", "group": "OH", "length_ang": 1.703, "bond_order": 0.65, "charge": -0.96, "hydrogen_bonds_accepted": 1, "angle_from_the_leaving_atom": 91}]}, {"point": "saddle 11", "what": "Between the two ends of its descents, H17 moves from N3 to O11.", "unstable_mode_per_cm": "928i", "that_mode_mostly_changes": ["N3–H17", "O11–H17"], "free_energy_at_25_C_kJ_per_mol": {"ωB97M-V": 49.5, "PBE0-D3(BJ)": 42.8, "r²SCAN-D4": 24.9, "LC-ωPBE-D3(BJ)": 46.8, "ωB97M-V in C-PCM": 47.8}, "energy_without_thermal_terms_by_ωB97M-V_kJ_per_mol": -49.2, "centre": "Si2", "centre's_charge": 1.84, "centre's_neighbours": [{"atoms": "Si2–N5", "group": "NH₂(Si), which leaves", "length_ang": 2.01, "bond_order": 0.41, "charge": -0.94, "hydrogen_bonds_accepted": 0}, {"atoms": "Si2–N1", "group": "NH₃", "length_ang": 1.969, "bond_order": 0.45, "charge": -0.76, "hydrogen_bonds_accepted": 0, "angle_from_the_leaving_atom": 88}, {"atoms": "Si2–N3", "group": "NH₂", "length_ang": 1.848, "bond_order": 0.59, "charge": -0.9, "hydrogen_bonds_accepted": 1, "angle_from_the_leaving_atom": 90}, {"atoms": "Si2–F4", "group": "F", "length_ang": 1.701, "bond_order": 0.51, "charge": -0.65, "hydrogen_bonds_accepted": 0, "angle_from_the_leaving_atom": 174}, {"atoms": "Si2–F7", "group": "F", "length_ang": 1.73, "bond_order": 0.47, "charge": -0.64, "hydrogen_bonds_accepted": 0, "angle_from_the_leaving_atom": 85}, {"atoms": "Si2–O8", "group": "OH", "length_ang": 1.715, "bond_order": 0.63, "charge": -0.95, "hydrogen_bonds_accepted": 1, "angle_from_the_leaving_atom": 90}], "other_changing_bonds": [{"atoms": "N3–H17", "length_ang": 1.337, "bond_order": 0.4}, {"atoms": "O11–H17", "length_ang": 1.182, "bond_order": 0.47}]}, {"point": "intermediate 10", "what": "an adduct", "molecules": "Si₂H₁₁N₃OF₂ + OH⁻ + 4 H₂O", "free_energy_at_25_C_kJ_per_mol": {"ωB97M-V": 42.9, "PBE0-D3(BJ)": 40.6, "r²SCAN-D4": 25.7, "LC-ωPBE-D3(BJ)": 43.5, "ωB97M-V in C-PCM": 39.7}, "energy_without_thermal_terms_by_ωB97M-V_kJ_per_mol": -56.9, "centre": "Si2", "centre's_charge": 1.83, "centre's_neighbours": [{"atoms": "Si2–N5", "group": "NH₂(Si), which leaves", "length_ang": 2.016, "bond_order": 0.4, "charge": -0.93, "hydrogen_bonds_accepted": 0}, {"atoms": "Si2–N1", "group": "NH₃", "length_ang": 1.988, "bond_order": 0.43, "charge": -0.75, "hydrogen_bonds_accepted": 0, "angle_from_the_leaving_atom": 87}, {"atoms": "Si2–N3", "group": "NH₂", "length_ang": 1.816, "bond_order": 0.64, "charge": -0.98, "hydrogen_bonds_accepted": 1, "angle_from_the_leaving_atom": 90}, {"atoms": "Si2–F4", "group": "F", "length_ang": 1.709, "bond_order": 0.5, "charge": -0.65, "hydrogen_bonds_accepted": 0, "angle_from_the_leaving_atom": 172}, {"atoms": "Si2–F7", "group": "F", "length_ang": 1.738, "bond_order": 0.46, "charge": -0.64, "hydrogen_bonds_accepted": 0, "angle_from_the_leaving_atom": 85}, {"atoms": "Si2–O8", "group": "OH", "length_ang": 1.717, "bond_order": 0.62, "charge": -0.94, "hydrogen_bonds_accepted": 1, "angle_from_the_leaving_atom": 91}]}, {"point": "saddle 12", "what": "Between the two ends of its descents, Si2–N5 breaks.", "unstable_mode_per_cm": "59i", "that_mode_mostly_changes": ["Si2–N5"], "free_energy_at_25_C_kJ_per_mol": {"ωB97M-V": 52.9, "PBE0-D3(BJ)": 52.1, "r²SCAN-D4": 37.8, "LC-ωPBE-D3(BJ)": 57.6, "ωB97M-V in C-PCM": 47.4}, "energy_without_thermal_terms_by_ωB97M-V_kJ_per_mol": -31.5, "centre": "Si2", "centre's_charge": 1.89, "centre's_neighbours": [{"atoms": "Si2–N5", "group": "NH₂(Si), which leaves", "length_ang": 2.935, "bond_order": 0.07, "charge": -1.01, "hydrogen_bonds_accepted": 0}, {"atoms": "Si2–N1", "group": "NH₂", "length_ang": 1.759, "bond_order": 0.7, "charge": -1.01, "hydrogen_bonds_accepted": 1, "angle_from_the_leaving_atom": 176}, {"atoms": "Si2–N3", "group": "NH₃", "length_ang": 1.963, "bond_order": 0.45, "charge": -0.77, "hydrogen_bonds_accepted": 0, "angle_from_the_leaving_atom": 80}, {"atoms": "Si2–F4", "group": "F", "length_ang": 1.689, "bond_order": 0.53, "charge": -0.64, "hydrogen_bonds_accepted": 0, "angle_from_the_leaving_atom": 83}, {"atoms": "Si2–F7", "group": "F", "length_ang": 1.679, "bond_order": 0.55, "charge": -0.61, "hydrogen_bonds_accepted": 0, "angle_from_the_leaving_atom": 74}, {"atoms": "Si2–O8", "group": "OH", "length_ang": 1.666, "bond_order": 0.72, "charge": -0.93, "hydrogen_bonds_accepted": 1, "angle_from_the_leaving_atom": 76}], "other_imaginary_modes_counted_as_real_per_cm": ["35i"]}, "the products' complex"], "barrier_at_25_C_kJ_per_mol": {"ωB97M-V": 72.6, "PBE0-D3(BJ)": 64.0, "r²SCAN-D4": 56.7, "LC-ωPBE-D3(BJ)": 67.9, "ωB97M-V in C-PCM": 71.0}}, "net_reaction": {"about": "That bond's reaction with the neutral reagent, between separate molecules in the continuum with no explicit water, each at 1 mol/L but for water, which is pure. Against eight measured equilibria, ωB97M-V's net reactions are 28 kJ/mol (109%) too favourable for the four in which HF replaces a borate's OH, and 6 (47%) off on average for the rest. Against the NBS tables (Wagman et al., J. Phys. Chem. Ref. Data 11, Suppl. 2, 1982), ωB97M-V in SMD hydrates a lone HF 14 kJ/mol (43%) too weakly, and a water 4 kJ/mol (16%) too strongly, which by itself makes the side with HF too high.", "smiles": "F + N[Si](N)(F)N[SiH3] >> N[SiH3] + N[Si](N)(F)F", "free_energy_at_25_C_kJ_per_mol": {"ωB97M-V": -77.1, "PBE0-D3(BJ)": -72.6, "r²SCAN-D4": -81.5, "LC-ωPBE-D3(BJ)": -72.2, "CCSD(T)": -76.4, "ωB97M-V in C-PCM": -78.3}, "energy_without_thermal_terms_by_ωB97M-V_kJ_per_mol": -70.9}, "other_saddles_or_held_points": {"about": "These are the structures' own B3LYP-D4 energies, with no thermal terms, above the reactants' complex. None is on the paths above.", "list": [{"between": ["intermediate 6", "intermediate 4"], "is_a_saddle": true, "energy_kJ_per_mol": 25.3, "changing_bonds_ang": ["Si–F 2.50"]}, {"between": ["intermediate 10", "an adduct"], "is_a_saddle": true, "energy_kJ_per_mol": 31.3, "changing_bonds_ang": ["N–H 1.27", "O–H 1.25"]}, {"between": ["intermediate 8", "intermediate 10"], "is_a_saddle": true, "energy_kJ_per_mol": 33.1, "changing_bonds_ang": ["O–H 1.25", "O–H 1.18"]}, {"between": ["the products' complex", "intermediate 7"], "is_a_saddle": true, "energy_kJ_per_mol": 36.5, "changing_bonds_ang": ["Si–N 2.71"]}, {"between": ["intermediate 3", "an adduct"], "is_a_saddle": true, "energy_kJ_per_mol": 38.2, "changing_bonds_ang": ["Si–F 2.40"]}]}, "starts_in_the_search": 8483, "series": ["Si–NHSiH₃, with NH₂ or F on the centre, in which what changes is the number of F groups on the centre", "Si(NH₂)₂F–NHSiH₃ with each etchant"], "structures_ang": {"the separate cluster": ["N 1.978 -0.869 -0.623", "Si 0.960 0.347 0.002", "N 0.680 -0.005 1.632", "F 1.819 1.703 -0.305", "N -0.572 0.676 -0.695", "Si -2.114 -0.007 -0.296", "H 1.685 -1.843 -0.571", "H 2.507 -0.700 -1.476", "H 1.382 -0.459 2.212", "H -0.009 0.494 2.191", "H -0.570 1.290 -1.511", "H -3.070 0.368 -1.366", "H -2.635 0.493 1.004", "H -2.042 -1.488 -0.196"], "the reactants' complex": ["N 2.251 0.289 1.548", "Si 1.166 1.569 1.208", "N -0.076 1.496 2.389", "F 1.928 3.016 1.291", "N 0.596 1.544 -0.391", "Si 0.487 2.814 -1.565", "F -0.352 -0.970 -1.626", "O 1.394 -0.281 -3.469", "O -0.951 -2.984 1.563", "O -2.106 -0.481 1.835", "O -2.601 0.129 -0.836", "O -1.717 -3.281 -1.184", "O 1.280 -2.069 0.190", "H 2.382 0.019 2.524", "H 3.158 0.309 1.081", "H 0.206 1.343 3.359", "H -1.772 -0.283 -1.196", "H 0.264 0.633 -0.736", "H -0.535 2.436 -2.569", "H 0.089 4.085 -0.910", "H 1.769 3.064 -2.276", "H -0.769 2.246 2.364", "H 2.170 0.003 -2.963", "H -1.395 -2.114 1.716", "H -0.083 -2.724 1.170", "H -2.348 -0.263 0.904", "H -1.372 0.146 2.044", "H -3.324 -0.404 -1.197", "H -1.234 -2.466 -1.450", "H 0.732 -0.548 -2.779", "H -1.568 -3.309 -0.215", "H 1.623 -1.291 0.689", "H 0.708 -1.671 -0.511"], "saddle 1": ["N 2.040 -0.737 0.599", "Si 0.784 -1.212 -0.505", "N 0.975 -0.941 -2.202", "F 1.034 -2.851 -0.434", "N -0.827 -1.168 0.085", "Si -1.698 -2.404 0.913", "F -2.021 1.353 -1.166", "O 0.485 1.218 -0.569", "O -2.627 1.835 1.301", "O 2.622 2.300 -1.903", "O -1.635 -0.267 -3.240", "O 0.899 -0.369 3.122", "O 0.047 2.042 2.019", "H 2.429 0.197 0.478", "H 2.811 -1.403 0.660", "H 1.428 -0.076 -2.492", "H 1.387 -1.722 -2.714", "H -2.457 1.682 0.327", "H -2.146 -3.522 0.037", "H -0.874 -3.007 1.992", "H -2.910 -1.791 1.513", "H -1.384 -0.353 -0.183", "H 0.438 1.544 0.366", "H -0.745 -0.586 -2.956", "H -3.131 2.660 1.350", "H 1.839 1.936 -1.423", "H 3.236 1.554 -1.962", "H -1.878 0.353 -2.509", "H -0.448 1.358 -0.902", "H 1.347 -0.573 2.252", "H 1.620 -0.262 3.761", "H 0.288 1.224 2.511", "H -0.928 1.988 1.875"], "intermediate 1": ["N 2.236 -0.841 0.226", "Si 0.785 -0.859 -0.760", "N 0.824 -0.754 -2.500", "F 0.769 -2.582 -0.780", "N -0.790 -0.842 0.019", "Si -1.847 -2.216 0.076", "F -1.064 2.305 -1.740", "O 0.821 1.060 -0.717", "O -0.420 -0.087 2.814", "O -1.615 3.452 0.526", "O -1.779 0.219 -3.251", "O 2.059 -1.264 2.972", "O 0.591 2.219 1.657", "H 2.806 0.002 0.177", "H 2.842 -1.646 0.069", "H 1.307 0.039 -2.918", "H 1.083 -1.606 -2.995", "H -0.587 -0.407 1.897", "H -1.363 -3.248 1.025", "H -3.163 -1.726 0.568", "H -2.082 -2.874 -1.237", "H -1.289 0.046 -0.038", "H 0.834 1.466 0.204", "H -0.933 -0.256 -3.061", "H 0.429 -0.532 3.044", "H -1.567 4.412 0.408", "H -1.448 3.065 -0.379", "H -1.655 1.049 -2.733", "H 0.052 1.555 -1.193", "H 2.037 -2.225 3.096", "H 2.104 -1.133 1.978", "H 0.220 1.468 2.180", "H -0.197 2.741 1.368"], "saddle 2": ["N 2.304 -0.489 0.272", "Si 0.790 -0.608 -0.627", "N 0.694 -0.723 -2.374", "F 0.912 -2.360 -0.512", "N -0.731 -0.698 0.270", "Si -1.551 -2.178 0.636", "F -3.105 0.962 -1.387", "O 0.686 1.204 -0.758", "O -0.249 0.454 2.866", "O -2.072 -0.925 -3.058", "O -1.209 2.290 -1.819", "O 2.183 -0.826 3.020", "O 0.928 2.583 1.634", "H 2.833 0.373 0.140", "H 2.934 -1.278 0.133", "H 1.008 0.081 -2.914", "H 1.054 -1.578 -2.794", "H -0.458 0.040 1.991", "H -1.836 -3.068 -0.520", "H -0.823 -2.973 1.657", "H -2.870 -1.807 1.223", "H -1.369 0.077 0.079", "H 0.804 1.693 0.091", "H -1.309 3.162 -1.406", "H 0.594 0.006 3.113", "H -2.512 -0.289 -2.452", "H -1.111 -0.861 -2.812", "H -2.143 1.679 -1.594", "H -0.316 1.777 -1.325", "H 2.229 -0.684 2.024", "H 2.907 -0.294 3.382", "H 0.456 1.898 2.174", "H 0.349 3.360 1.645"], "intermediate 2": ["N -0.734 -0.864 -1.708", "Si -0.965 -0.122 -0.107", "N -0.759 1.619 0.121", "F -2.637 0.210 -0.563", "N -1.535 -1.127 1.240", "Si -0.646 -2.508 1.795", "F 2.575 0.170 -3.594", "O 0.727 -0.467 0.271", "O 2.769 -1.305 -1.303", "O 0.305 0.769 -3.492", "O -1.179 0.707 3.406", "O 1.489 0.886 2.693", "O -0.056 3.020 -2.128", "H -1.590 -1.225 -2.127", "H -0.032 -1.604 -1.723", "H -0.008 1.900 0.750", "H 1.442 0.486 -3.551", "H -1.379 0.059 2.680", "H -1.593 -3.352 2.577", "H -0.093 -3.360 0.709", "H 0.471 -2.147 2.702", "H 1.060 -0.034 1.082", "H -0.303 2.512 -1.287", "H -2.548 -1.253 1.267", "H 2.718 -0.772 -2.126", "H -0.131 0.126 -2.785", "H 0.227 1.675 -3.072", "H 0.574 0.839 3.062", "H -1.365 0.229 4.228", "H 2.018 -0.982 -0.741", "H 2.016 0.302 3.258", "H -1.606 2.123 0.379", "H 0.767 3.486 -1.911"], "saddle 3": ["N -0.724 -0.837 -1.718", "Si -0.964 -0.106 -0.102", "N -0.761 1.634 0.128", "F -2.632 0.221 -0.565", "N -1.532 -1.130 1.227", "Si -0.634 -2.508 1.776", "F 2.594 0.136 -3.559", "O 0.726 -0.449 0.269", "O 2.769 -1.315 -1.303", "O 0.303 0.744 -3.468", "O -1.182 0.702 3.405", "O 1.487 0.891 2.691", "O -0.055 3.012 -2.138", "H -1.585 -1.195 -2.134", "H -0.037 -1.593 -1.719", "H -0.010 1.918 0.755", "H 1.378 0.478 -3.522", "H -1.382 0.054 2.678", "H -1.578 -3.363 2.549", "H -0.073 -3.348 0.684", "H 0.478 -2.145 2.688", "H 1.061 -0.020 1.081", "H -0.303 2.517 -1.290", "H -2.544 -1.260 1.253", "H 2.722 -0.780 -2.130", "H -0.150 0.084 -2.726", "H 0.230 1.657 -3.061", "H 0.571 0.842 3.059", "H -1.364 0.221 4.226", "H 2.022 -0.985 -0.743", "H 2.012 0.301 3.252", "H -1.609 2.140 0.381", "H 0.767 3.480 -1.929"], "intermediate 3": ["N 0.633 2.232 0.022", "Si 0.930 0.636 -0.651", "N 1.227 -0.014 1.216", "F 0.689 1.233 -2.247", "N 2.502 0.043 -1.093", "Si 3.228 0.157 -2.653", "F -1.378 -1.932 1.041", "O -0.396 -0.369 -0.819", "O -3.758 -2.482 0.101", "O -2.000 2.309 0.904", "O -2.784 0.896 -1.415", "O -1.525 0.162 2.673", "O 0.980 -3.036 1.267", "H 0.730 3.002 -0.640", "H 1.110 2.487 0.885", "H 1.366 -1.035 1.256", "H 0.427 0.187 1.833", "H 3.063 -0.441 -0.394", "H 4.564 -0.493 -2.560", "H 2.468 -0.543 -3.723", "H 3.444 1.555 -3.110", "H -0.710 -0.949 -0.080", "H 1.211 -3.393 0.397", "H -4.014 -3.334 0.480", "H -2.853 -2.302 0.469", "H -1.051 2.347 0.575", "H -2.200 3.195 1.241", "H -2.739 1.499 -0.646", "H -1.940 0.396 -1.325", "H -1.553 -0.633 2.087", "H -1.768 0.916 2.093", "H 2.051 0.416 1.648", "H 0.045 -2.713 1.169"], "saddle 4": ["N -0.806 1.454 0.322", "Si 0.744 0.610 -0.528", "N 2.228 -0.059 -1.480", "F 1.171 2.135 -1.011", "N 1.269 0.026 1.019", "Si 2.849 -0.432 1.572", "F -2.399 -0.516 1.639", "O -0.333 -0.202 -1.508", "O 1.140 -0.620 -3.664", "O -3.000 -0.673 -0.942", "O -3.292 2.036 -1.459", "O -0.711 0.305 3.485", "O -0.612 -2.439 1.245", "H -1.424 1.897 -0.370", "H -0.536 2.179 0.991", "H 1.821 -0.316 -2.620", "H 3.031 0.574 -1.519", "H 0.649 0.229 1.811", "H 2.765 -0.613 3.042", "H 3.885 0.591 1.272", "H 3.304 -1.705 0.954", "H 0.061 -0.515 -2.374", "H 0.164 -1.871 1.091", "H 1.390 -1.522 -3.911", "H -2.905 -0.663 0.043", "H -1.399 0.773 0.832", "H -2.064 -0.610 -1.242", "H -3.282 1.057 -1.319", "H -3.173 2.148 -2.414", "H -0.389 -0.479 3.953", "H -1.393 -0.040 2.851", "H 2.578 -0.963 -1.155", "H -1.332 -1.776 1.396"], "intermediate 4": ["N -1.013 2.296 0.323", "Si 0.399 1.263 -0.532", "N 1.969 0.493 -1.551", "F 0.693 2.610 -1.456", "N 1.263 1.131 0.964", "Si 2.663 0.258 1.486", "F -2.312 0.894 2.265", "O -0.579 0.144 -1.131", "O -0.733 -0.119 -3.769", "O -2.831 -0.574 0.138", "O -1.463 -2.822 1.021", "O 0.388 -2.315 -1.000", "O -0.753 -1.024 3.138", "H -0.684 3.186 0.709", "H -1.498 1.779 1.097", "H 1.729 0.537 -2.546", "H 2.858 0.992 -1.452", "H 0.764 1.519 1.765", "H 2.586 -1.191 1.160", "H 2.775 0.420 2.955", "H 3.906 0.767 0.848", "H -0.673 -0.023 -2.773", "H -1.330 -0.271 2.836", "H -0.211 -0.909 -3.969", "H -2.749 -0.038 0.970", "H -1.733 2.533 -0.365", "H -2.025 -0.294 -0.382", "H -0.748 -2.788 0.345", "H -2.066 -2.096 0.725", "H 0.156 -2.760 -1.828", "H 0.011 -1.385 -1.086", "H 2.143 -0.500 -1.361", "H -0.901 -1.713 2.455"], "saddle 5": ["N -2.483 0.159 -0.244", "Si -0.778 -0.273 0.588", "N 0.857 0.207 1.523", "F -1.531 0.339 1.983", "N -0.943 -1.962 0.976", "Si -0.392 -3.249 -0.015", "F -0.806 2.309 0.257", "O -0.031 -0.266 -0.854", "O 2.317 0.374 -1.445", "O -1.145 3.473 2.513", "O 3.314 -1.320 0.422", "O -1.254 -0.656 -3.090", "O 1.543 2.975 -0.647", "H -3.307 -0.071 0.317", "H -2.458 1.178 -0.371", "H 1.665 -0.354 1.217", "H 0.779 0.115 2.538", "H 3.049 -0.746 -0.343", "H -0.727 -4.529 0.669", "H 1.080 -3.243 -0.242", "H -1.023 -3.283 -1.362", "H 1.329 0.096 -1.212", "H 0.632 2.735 -0.321", "H 2.432 0.198 -2.390", "H -0.918 4.400 2.353", "H -2.585 -0.268 -1.169", "H -1.014 3.017 1.627", "H -1.398 -2.217 1.851", "H 2.895 -2.174 0.237", "H -1.324 0.216 -3.504", "H -0.761 -0.492 -2.211", "H 1.082 1.188 1.329", "H 1.904 2.125 -0.979"], "intermediate 5": ["N -1.551 -1.643 1.306", "Si 0.188 -0.754 1.377", "N 1.980 -0.025 1.698", "F 0.105 -0.936 3.089", "N 0.359 -0.697 -0.444", "Si 0.728 -2.076 -1.411", "F 0.936 -2.325 1.333", "O -0.526 0.809 1.482", "O -2.032 1.451 -0.607", "O 1.038 3.016 1.036", "O 2.066 1.386 -1.128", "O -3.103 -0.836 -1.079", "O -0.332 2.425 -2.381", "H -1.451 -2.661 1.351", "H -2.133 -1.370 2.102", "H 1.990 0.585 2.519", "H 2.339 0.526 0.912", "H 1.525 0.563 -0.933", "H 0.540 -1.697 -2.841", "H -0.129 -3.274 -1.180", "H 2.142 -2.503 -1.252", "H -1.120 1.060 0.710", "H 0.539 2.146 -2.039", "H -2.703 2.114 -0.389", "H 1.539 2.676 0.272", "H -2.089 -1.429 0.448", "H 0.460 2.246 1.271", "H -0.360 -0.112 -0.873", "H 2.812 1.094 -1.672", "H -2.701 0.100 -0.934", "H -2.720 -1.153 -1.910", "H 2.653 -0.774 1.875", "H -0.990 2.066 -1.705"], "saddle 6": ["N -1.610 -1.422 0.133", "Si -0.075 -0.398 0.808", "N 1.491 0.398 1.682", "F -0.717 -0.598 2.417", "N -0.974 1.183 0.722", "Si -2.019 1.795 1.939", "F 0.711 -1.946 1.097", "O 0.574 -0.285 -0.756", "O 0.752 -2.235 -2.485", "O 0.537 -4.163 -0.508", "O 2.544 1.110 -1.002", "O -0.887 0.911 -2.622", "O 1.020 3.170 -0.109", "H -1.347 -2.355 -0.196", "H -2.332 -1.549 0.847", "H 1.941 -0.270 2.313", "H 1.245 1.220 2.239", "H 1.555 0.383 -0.912", "H -2.612 3.073 1.446", "H -1.285 2.107 3.194", "H -3.174 0.927 2.316", "H 0.676 -1.490 -1.802", "H 0.323 2.586 0.269", "H -0.001 -2.108 -3.080", "H 0.632 -3.490 0.196", "H -2.052 -0.943 -0.656", "H 0.579 -3.606 -1.320", "H -1.266 1.425 -0.225", "H 2.866 1.053 -1.912", "H -0.603 1.837 -2.608", "H -0.336 0.469 -1.908", "H 2.197 0.697 0.999", "H 1.648 2.513 -0.514"], "intermediate 6": ["N -1.658 -1.410 0.193", "Si -0.063 -0.384 0.758", "N 1.554 0.386 1.573", "F -0.676 -0.523 2.403", "N -0.949 1.216 0.684", "Si -2.014 1.801 1.897", "F 0.690 -1.945 1.101", "O 0.536 -0.317 -0.797", "O 0.876 -2.305 -2.360", "O 0.395 -4.194 -0.417", "O 2.307 1.367 -1.551", "O -1.037 0.732 -2.587", "O 1.044 3.209 0.128", "H -1.408 -2.326 -0.189", "H -2.315 -1.572 0.960", "H 2.392 -0.100 1.245", "H 1.540 0.307 2.593", "H 1.625 0.665 -1.220", "H -2.640 3.062 1.397", "H -1.302 2.145 3.156", "H -3.151 0.907 2.268", "H 0.733 -1.514 -1.704", "H 0.308 2.591 0.370", "H 0.200 -2.188 -3.043", "H 0.503 -3.522 0.286", "H -2.169 -0.913 -0.541", "H 0.537 -3.645 -1.226", "H -1.243 1.448 -0.266", "H 3.162 1.082 -1.198", "H -0.602 1.550 -2.866", "H -0.418 0.335 -1.883", "H 1.673 1.377 1.347", "H 1.571 2.677 -0.513"], "saddle 7": ["N -2.002 -1.710 0.257", "Si -0.206 -0.948 0.563", "N 1.635 -0.461 0.975", "F -0.420 -1.317 2.230", "N 0.103 -0.817 -1.339", "Si 0.296 -2.276 -2.312", "F 0.397 -2.581 0.384", "O -0.790 0.600 0.655", "O -2.733 1.310 -0.894", "O 0.765 2.484 -0.350", "O 2.192 0.582 -1.648", "O 1.692 2.498 2.289", "O -0.917 1.724 2.942", "H -2.459 -1.345 -0.583", "H -2.008 -2.731 0.188", "H 1.667 0.347 1.607", "H 2.169 -0.189 0.136", "H 1.105 -0.148 -1.533", "H 0.220 -1.870 -3.742", "H -0.774 -3.273 -2.078", "H 1.628 -2.872 -2.078", "H -1.961 1.034 -0.282", "H -0.907 1.241 2.024", "H -2.356 1.984 -1.477", "H 1.364 1.935 -0.919", "H -2.606 -1.459 1.043", "H 0.133 1.787 0.018", "H -0.628 -0.214 -1.730", "H 2.460 0.562 -2.577", "H 0.805 2.275 2.655", "H 1.502 2.588 1.325", "H 2.138 -1.227 1.427", "H -1.503 2.485 2.825"], "intermediate 7": ["N -2.008 -1.728 0.287", "Si -0.219 -0.963 0.599", "N 1.620 -0.464 0.928", "F -0.404 -1.336 2.255", "N 0.053 -0.815 -1.367", "Si 0.291 -2.284 -2.348", "F 0.379 -2.582 0.372", "O -0.804 0.579 0.667", "O -2.716 1.301 -0.920", "O 0.751 2.479 -0.380", "O 2.315 0.673 -1.536", "O 1.692 2.521 2.254", "O -0.905 1.728 2.952", "H -2.468 -1.380 -0.559", "H -2.016 -2.751 0.237", "H 1.667 0.321 1.587", "H 2.107 -0.144 0.065", "H 0.923 -0.197 -1.514", "H 0.228 -1.878 -3.776", "H -0.789 -3.260 -2.093", "H 1.627 -2.845 -2.072", "H -1.963 1.023 -0.290", "H -0.906 1.242 2.040", "H -2.328 1.988 -1.479", "H 1.389 1.920 -0.913", "H -2.616 -1.461 1.066", "H 0.125 1.788 -0.007", "H -0.718 -0.246 -1.734", "H 2.725 0.630 -2.411", "H 0.814 2.290 2.635", "H 1.488 2.596 1.291", "H 2.163 -1.233 1.326", "H -1.497 2.485 2.838"], "saddle 8": ["N 1.563 -1.242 0.483", "Si 0.762 0.005 -0.635", "N -0.060 1.176 -2.033", "F 2.216 0.860 -0.941", "N -0.983 -1.056 -0.629", "Si -1.328 -2.151 -1.998", "F 1.144 -1.035 -1.989", "O 0.189 0.999 0.576", "O 0.377 3.561 -0.022", "O -2.379 1.541 0.385", "O -0.162 -2.627 1.671", "O 2.052 1.653 2.353", "O -0.763 -0.196 2.822", "H 2.233 -1.828 -0.018", "H 2.092 -0.764 1.214", "H 0.307 0.978 -2.967", "H 0.168 2.150 -1.810", "H -0.948 -1.630 0.231", "H -1.278 -1.399 -3.267", "H -2.708 -2.669 -1.815", "H -0.389 -3.287 -1.964", "H -0.420 0.261 2.005", "H -1.752 -0.391 -0.469", "H 0.142 -3.532 1.827", "H 1.304 3.817 0.084", "H -2.463 2.218 -0.302", "H -1.384 1.384 0.473", "H 0.717 -2.026 1.115", "H 0.345 2.588 0.244", "H 1.745 1.254 3.180", "H 1.350 1.396 1.678", "H -1.081 1.136 -2.099", "H -0.607 -1.144 2.616"], "intermediate 8": ["N 1.550 -1.234 0.390", "Si 0.772 0.027 -0.665", "N -0.071 1.237 -2.052", "F 2.208 0.914 -0.999", "N -1.030 -1.001 -0.672", "Si -1.331 -2.180 -1.979", "F 1.102 -0.977 -2.062", "O 0.193 1.011 0.557", "O 0.420 3.581 0.026", "O -2.358 1.621 0.337", "O -0.058 -2.870 1.758", "O 1.987 1.602 2.410", "O -0.843 -0.275 2.704", "H 2.249 -1.779 -0.116", "H 2.044 -0.789 1.165", "H 0.330 1.077 -2.979", "H 0.128 2.207 -1.792", "H -1.059 -1.479 0.234", "H -1.314 -1.481 -3.279", "H -2.688 -2.749 -1.772", "H -0.347 -3.275 -1.895", "H -0.456 0.196 1.912", "H -1.786 -0.307 -0.604", "H 0.479 -3.375 2.386", "H 1.355 3.815 0.111", "H -2.408 2.351 -0.297", "H -1.369 1.432 0.436", "H 0.609 -2.297 1.220", "H 0.376 2.599 0.260", "H 1.726 1.076 3.179", "H 1.310 1.361 1.701", "H -1.087 1.173 -2.152", "H -0.636 -1.216 2.531"], "saddle 9": ["N 1.677 -1.139 0.430", "Si 0.988 0.123 -0.648", "N 0.040 1.219 -2.035", "F 2.379 0.998 -1.008", "N -1.310 -1.157 -0.643", "Si -1.561 -2.258 -1.965", "F 1.142 -0.960 -1.953", "O 0.255 1.016 0.523", "O 0.413 3.634 0.034", "O -2.312 1.670 0.317", "O 0.003 -2.877 1.632", "O 1.913 1.718 2.505", "O -0.810 -0.306 2.648", "H 2.411 -1.692 -0.015", "H 2.080 -0.733 1.276", "H 0.433 1.092 -2.971", "H 0.111 2.214 -1.798", "H -1.230 -1.607 0.269", "H -1.473 -1.506 -3.240", "H -2.897 -2.923 -1.940", "H -0.536 -3.323 -1.906", "H -0.416 0.164 1.862", "H -1.986 -0.396 -0.546", "H 0.539 -3.390 2.255", "H 1.348 3.878 0.085", "H -2.350 2.389 -0.329", "H -1.336 1.439 0.384", "H 0.664 -2.266 1.145", "H 0.390 2.656 0.255", "H 1.699 1.123 3.237", "H 1.295 1.437 1.768", "H -0.958 1.009 -2.100", "H -0.605 -1.246 2.472"], "the products' complex": ["N -1.324 0.020 0.336", "Si -0.454 -1.496 0.372", "N -0.436 -2.519 1.785", "F -1.842 -2.329 -0.258", "N 2.176 1.494 -0.747", "Si 2.304 2.975 0.148", "F 0.974 -0.636 1.000", "O 0.404 -1.925 -1.010", "O -0.698 -0.320 -3.998", "O 0.763 0.949 3.214", "O -0.416 1.400 -1.939", "O -1.371 -0.853 3.916", "O -2.640 -2.009 -2.886", "H -2.341 -0.042 0.320", "H -1.041 0.732 1.007", "H -0.947 -3.397 1.727", "H 1.957 0.659 -0.194", "H 2.938 1.278 -1.392", "H 2.491 4.084 -0.819", "H 1.037 3.160 0.897", "H 3.425 3.026 1.128", "H 1.302 -1.568 -1.032", "H -1.962 -1.423 -3.293", "H -1.043 0.190 -4.746", "H -0.567 0.346 -3.268", "H 0.437 1.806 2.900", "H 0.890 0.420 2.398", "H 0.529 1.491 -1.658", "H -0.819 0.907 -1.170", "H -1.140 -1.481 3.183", "H -0.706 -0.143 3.802", "H 0.465 -2.673 2.236", "H -2.345 -2.121 -1.961"], "saddle 10": ["N -1.487 -1.599 1.268", "Si 0.256 -0.745 1.361", "N 2.055 -0.061 1.572", "F 0.225 -0.993 3.049", "N 0.370 -0.598 -0.535", "Si 0.663 -2.024 -1.531", "F 0.959 -2.318 1.189", "O -0.426 0.817 1.503", "O -1.964 1.462 -0.553", "O 1.210 3.005 0.918", "O 2.052 1.223 -1.017", "O -3.012 -0.815 -1.112", "O -0.148 2.361 -2.303", "H -1.411 -2.618 1.327", "H -2.056 -1.302 2.065", "H 2.112 0.588 2.361", "H 2.365 0.457 0.730", "H 1.223 0.243 -0.814", "H 0.438 -1.627 -2.946", "H -0.259 -3.140 -1.218", "H 2.070 -2.454 -1.386", "H -1.044 1.089 0.753", "H 0.688 2.012 -1.912", "H -2.616 2.142 -0.335", "H 1.652 2.553 0.165", "H -2.043 -1.385 0.418", "H 0.598 2.301 1.237", "H -0.464 -0.106 -0.873", "H 2.758 0.948 -1.619", "H -3.964 -0.796 -0.938", "H -2.675 0.136 -0.911", "H 2.730 -0.809 1.748", "H -0.855 2.052 -1.661"], "intermediate 9": ["N -1.481 -1.615 1.290", "Si 0.252 -0.749 1.376", "N 2.035 -0.044 1.491", "F 0.254 -0.985 3.054", "N 0.316 -0.614 -0.580", "Si 0.591 -2.077 -1.570", "F 0.953 -2.310 1.168", "O -0.445 0.801 1.487", "O -1.916 1.404 -0.620", "O 1.184 3.046 0.960", "O 2.159 1.372 -0.911", "O -3.060 -0.860 -1.057", "O 0.000 2.315 -2.299", "H -1.403 -2.634 1.353", "H -2.042 -1.315 2.092", "H 2.120 0.591 2.288", "H 2.290 0.506 0.633", "H 1.076 0.097 -0.815", "H 0.344 -1.696 -2.982", "H -0.359 -3.138 -1.182", "H 1.996 -2.501 -1.416", "H -1.045 1.070 0.721", "H 0.827 2.006 -1.841", "H -2.553 2.109 -0.440", "H 1.653 2.568 0.223", "H -2.055 -1.407 0.448", "H 0.567 2.350 1.278", "H -0.535 -0.129 -0.892", "H 2.972 1.333 -1.433", "H -4.002 -0.812 -0.839", "H -2.692 0.088 -0.907", "H 2.735 -0.779 1.618", "H -0.735 2.008 -1.696"], "saddle 11": ["N -1.444 -1.597 1.310", "Si 0.319 -0.720 1.345", "N 2.027 -0.014 1.331", "F 0.291 -0.923 3.034", "N 0.270 -0.683 -0.664", "Si 0.469 -2.210 -1.576", "F 0.968 -2.313 1.152", "O -0.442 0.815 1.405", "O -1.893 1.349 -0.753", "O 1.035 3.124 1.195", "O 2.318 1.452 -0.689", "O -3.108 -0.913 -1.042", "O 0.132 2.394 -2.183", "H -1.365 -2.613 1.405", "H -1.981 -1.268 2.116", "H 2.164 0.596 2.140", "H 2.266 0.756 0.265", "H 1.022 -0.026 -0.936", "H 0.162 -1.915 -2.997", "H -0.487 -3.215 -1.074", "H 1.871 -2.654 -1.461", "H -1.035 1.050 0.627", "H 0.929 2.095 -1.690", "H -2.531 2.056 -0.582", "H 1.625 2.796 0.486", "H -2.037 -1.416 0.480", "H 0.475 2.326 1.368", "H -0.582 -0.187 -0.956", "H 3.206 1.376 -1.065", "H -4.037 -0.828 -0.783", "H -2.710 0.027 -0.952", "H 2.742 -0.740 1.404", "H -0.638 2.024 -1.658"], "intermediate 10": ["N -1.566 -1.518 1.523", "Si 0.269 -0.765 1.376", "N 1.981 -0.199 1.170", "F 0.321 -0.878 3.081", "N 0.046 -0.864 -0.625", "Si 0.787 -2.256 -1.473", "F 0.760 -2.427 1.246", "O -0.399 0.817 1.406", "O -2.043 1.653 -0.496", "O 1.150 3.040 1.272", "O 2.251 1.437 -0.915", "O -2.915 -0.667 -0.994", "O -0.111 2.441 -2.137", "H -1.545 -2.516 1.750", "H -2.058 -1.048 2.286", "H 2.234 0.468 1.900", "H 2.221 0.753 -0.142", "H 0.449 0.006 -0.991", "H 0.694 -1.970 -2.927", "H 0.007 -3.472 -1.177", "H 2.209 -2.375 -1.103", "H -1.049 1.106 0.696", "H 0.712 2.110 -1.723", "H -2.670 2.323 -0.189", "H 1.700 2.811 0.502", "H -2.153 -1.409 0.685", "H 0.587 2.227 1.380", "H -0.957 -0.814 -0.880", "H 3.019 1.204 -1.455", "H -3.089 -0.757 -1.942", "H -2.652 0.326 -0.836", "H 2.658 -0.960 1.241", "H -0.848 2.172 -1.508"], "saddle 12": ["N -1.759 -0.021 -1.820", "Si -1.050 -0.371 -0.248", "N -0.429 1.445 0.162", "F -1.522 -1.985 -0.088", "N 0.042 -0.804 2.441", "Si -0.966 -0.193 3.702", "F -2.293 0.014 0.813", "O 0.523 -0.843 -0.533", "O 2.564 0.738 -0.359", "O 1.419 2.301 -2.065", "O 0.860 -2.715 -2.508", "O 2.071 1.810 1.948", "O -1.753 -2.223 -3.483", "H -2.714 0.340 -1.782", "H -1.217 0.632 -2.389", "H 1.975 1.713 -1.446", "H -1.218 2.066 0.359", "H 0.949 -0.363 2.294", "H -1.236 1.244 3.450", "H -2.231 -0.966 3.704", "H -0.387 -0.288 5.075", "H 1.321 -0.214 -0.460", "H 1.768 3.196 -1.951", "H 0.131 -1.813 2.340", "H 3.402 0.301 -0.563", "H -1.807 -1.438 -2.852", "H 0.097 1.857 -0.625", "H -0.021 -2.655 -2.936", "H 0.788 -2.061 -1.770", "H 2.366 1.361 1.083", "H 2.506 1.316 2.658", "H 0.199 1.492 0.976", "H -2.376 -2.874 -3.126"]}, "run_times": ["search by a learned potential (OrbMol-v2) plus a model of solvation (33 atoms): 862 s on 32 vCPUs (Intel Xeon).", "convergence of saddles, with the descents to their ends, by B3LYP-D4 in C-PCM water, in PySCF, 17 runs (33 atoms): 365 to 1,190 s each on 16 vCPUs (AMD EPYC, Intel Xeon).", "relaxation of the lowest candidates by B3LYP-D4 in C-PCM water, in PySCF, 14 runs (33 atoms): 97 to 932 s each on 16 vCPUs (AMD EPYC, Intel Xeon).", "vibrations by B3LYP-D4 in C-PCM water, in PySCF, 24 runs (33 atoms): 752 to 1,297 s each on 32 vCPUs (AMD EPYC, Intel Xeon).", "def2-TZVPD single points in PySCF, in four functionals in SMD water, and in ωB97M-V also in C-PCM and a vacuum, 26 runs (33 atoms): 595 to 996 s each on 8 vCPUs (AMD EPYC, Intel Xeon).", "search by a learned potential (OrbMol-v2) plus a model of solvation, 2 runs (14 to 19 atoms): 185 to 645 s each on 16 vCPUs (AMD EPYC).", "relaxation of the lowest candidates by B3LYP-D4 in C-PCM water, in PySCF, 5 runs (2 to 19 atoms): 12 to 289 s each on 4 vCPUs (AMD EPYC, Intel Xeon).", "vibrations by B3LYP-D4 in C-PCM water, in PySCF, 2 runs (14 to 19 atoms): 147 to 385 s each on 16 vCPUs (AMD EPYC).", "search by a learned potential (OrbMol-v2) plus a model of solvation, 3 runs (2 to 9 atoms): 11 to 204 s each on 4 vCPUs (AMD EPYC).", "vibrations by B3LYP-D4 in C-PCM water, in PySCF, 3 runs (2 to 9 atoms): 7 to 103 s each on 4 vCPUs (AMD EPYC).", "def2-TZVPD single points in PySCF, in four functionals in SMD water, and in ωB97M-V also in C-PCM and a vacuum, 5 runs (2 to 19 atoms): 11 to 246 s each on 4 vCPUs (AMD EPYC)."]}